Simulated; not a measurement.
{"step": "C2H4* → CH2CH* + H*", "face": "Ru(10-11)", "about": "Part of a network of reactions for the thermal atomic layer deposition of Ru on itself. The slab was cut from the crystal at rev-vdW-DF2's lattice (a = 2.711, c = 4.276 Å), and is 6.5 Å thick, with its lowest 50% of atoms held. In rev-vdW-DF2 its surface energy is 10% above that of the lowest face that was tried, (0001). In rev-vdW-DF2's tests of this slab with Cl, CO and an adatom, a finer k-mesh than the energies' moved an energy of adsorption by up to 0.02 eV (1.0%), a wider cell (where the site was the same) by 0.008 eV (0.4%), and more held layers by 0.09 eV (4.8%), where the percentages are of those energies' mean size.", "method": "Plane-wave PAW DFT in our DFT code. rev-vdW-DF2 made the structures and vibrations, from starts that learned potentials proposed, and r²SCAN+rVV10, optB88-vdW and RPBE are single points on those structures. optB88-vdW is close kin to rev-vdW-DF2, so their agreement shows little, and RPBE has no dispersion, so it binds large fragments too weakly. A star marks what is adsorbed. Each fragment is alone in its cell on a clean face, where a film that grows is crowded and rough. Energies are electronic, with no zero-point energy unless they say so. The slab is Ru56, with its lowest 28 atoms held, in a cell of 0.93 nm² by 22.5 Å, with a dipole correction. Its k-mesh is 2×2 shifted for structures and 3×3 for energies, which are extrapolated from a Gaussian smearing of 0.2 eV. Each energy had a search for lower electronic states. rev-vdW-DF2's also tested for a magnet, and the other methods have spin only where it found one. Wavenumbers are with the slab held still, so by the reduced mass the stretch of a bond to one of its atoms is too low, by up to about half where that atom is much the lighter. Reactants and products are each at their lowest found, and apart, from runs that aren't among those timed here. Free molecules and solids were relaxed in rev-vdW-DF2 too, in cells and meshes of their own, and each method has one cutoff for them and the slab. Atoms count as bonded within 1.22 times the sum of their covalent radii plus 0.1 Å, and hollows of different stacking aren't told apart.", "search": "The learned potential PET-MAD began 18 scans and 40 guesses with the bonds half made, and refined the lowest, which it also tried at 24 other places. Another learned potential climbed from 32 copies of the lowest tops. DFT tried 4 of the lowest paths, and a lower one may exist. Moves between sites and conformers are taken to be faster than the step. One calculator jumped between all these structures, which is the likely cause of any warning on its trajectory's energy.", "known_errors": ["Against 15 barriers of small molecules on Ru, Rh, Ir and NiAl, derived from measurements (three are those of functionals that match molecular beams, one of them RPBE), the mean absolute error was 0.41 eV (46% of the mean size) in rev-vdW-DF2, 0.50 (55%) in r²SCAN+rVV10, 0.35 (39%) in optB88-vdW and 0.16 (18%) in RPBE. On average rev-vdW-DF2 put the 7 from the gas 0.56 eV (77%) too low, the 5 splittings on the surface 0.29 eV (31%) too low and the 3 recombinations 0.28 eV (22%) too high. In rev-vdW-DF2, 29 differences between them of over 0.2 eV (0.87 on average) were 58% off, and 86% had the right sign. So rev-vdW-DF2 missed our pass mark (0.2 eV and 25%, with differences under 50% off and 85% right in sign). RPBE met it. Trends between faces are barely tested. No measured case had a halogen, a precursor or a large ligand, or was on Mo or a silicide.", "A random 162 steps were searched again on PET-MAD alone, about three times as hard and from another seed. In rev-vdW-DF2 its top was over 0.1 eV lower (about 14% of a typical barrier) in 24, and that much higher in 11. Only 10 of the lower ones were converged saddles that lead to the products, and those were at most 0.5 eV lower.", "As a test of the program alone, VASP made r²SCAN+rVV10 single points on the same structures for 1099 steps of smaller fragments without spin. Its barriers differed from our DFT code's by a mean 0.004 eV (0.6% of their mean size), and by at most 0.03."], "outcome": "The top is a saddle that was converged on DFT's forces, with a negative curvature along its mode. DFT relaxations from its two sides gave the structures before and after it. Those could stop at 0.05 eV/Å, so either may be a shelf and no true minimum.", "top_above_the_reactants_eV": {"rev-vdW-DF2": 0.34, "r²SCAN+rVV10": 0.35, "optB88-vdW": 0.41, "RPBE": 0.42, "range": "0.08 eV, 21% of their mean size (0.07 eV without RPBE)"}, "top_above_the_free_molecule_eV": {"rev-vdW-DF2": -1.3, "r²SCAN+rVV10": -1.56, "optB88-vdW": -1.1, "RPBE": -0.36, "range": "1.20 eV, 111% of their mean size (0.46 eV without RPBE)", "signs": "agree"}, "reaction_energy_eV": {"rev-vdW-DF2": -0.28, "r²SCAN+rVV10": -0.34, "optB88-vdW": -0.21, "RPBE": -0.24, "range": "0.13 eV, 49% of their mean size (0.13 eV without RPBE)", "signs": "agree"}, "rates": {"about": "By transition-state theory, at kT/h over the highest in free energy of the top and the two sides, with no tunnelling, diffusion or count of equivalent paths. Where two fragments meet, a constant is per site, and is to be multiplied by both coverages. The adsorbate's atoms vibrate harmonically on a rigid slab, with imaginary modes and those under 50 cm⁻¹ raised to that, which understates the entropy of what is loosely bound.", "°C": [200, 300, 400], "forward": {"rev-vdW-DF2_zero_point_change_to_the_top_eV": -0.14, "rev-vdW-DF2_prefactor_over_the_top_at_300_°C_per_s": "4.9e+12", "log10_rate_constant_per_s": {"rev-vdW-DF2": [10.5, 10.9, 11.2], "r²SCAN+rVV10": [10.5, 10.9, 11.2], "optB88-vdW": [9.8, 10.3, 10.7], "RPBE": [9.7, 10.3, 10.7], "range": [0.8, 0.6, 0.5], "range_without_RPBE": [0.7, 0.6, 0.5]}}, "backward": {"rev-vdW-DF2_zero_point_change_to_the_top_eV": -0.01, "rev-vdW-DF2_prefactor_over_the_top_at_300_°C_per_s": "5.9e+12", "log10_rate_constant_per_s": {"rev-vdW-DF2": [6.2, 7.4, 8.2], "r²SCAN+rVV10": [5.5, 6.8, 7.7], "optB88-vdW": [6.3, 7.4, 8.2], "RPBE": [5.9, 7.1, 8.0], "range": [0.8, 0.6, 0.5], "range_without_RPBE": [0.8, 0.6, 0.5]}}, "from_the_gas": {"about": "Of an ideal gas that is trapped at every collision, and then either leaves or takes this step, on 15 sites a nm².", "collisions_per_site_and_s_at_10_Pa": [15000.0, 14000.0, 13000.0], "log10_chance_per_collision": {"rev-vdW-DF2": [0.0, 0.0, 0.0], "r²SCAN+rVV10": [0.0, 0.0, 0.0], "optB88-vdW": [0.0, 0.0, 0.0], "RPBE": [0.0, -0.2, -0.5], "range": [0.0, 0.2, 0.5], "range_without_RPBE": [0.0, 0.0, 0.0]}}}, "in_rev-vdW-DF2": {"apart": {"C2H4*": "C to 2 Ru (×2)", "CH2CH*": "C to 3 Ru; H to 1 Ru; C to 1 Ru", "H*": "H to 3 Ru"}, "along_the_path": {"before": {"eV_against_the_top_on_the_structures_mesh": -0.32, "parting_C1–H2_Å": 1.14, "bonded": "C to 2 Ru (×2)"}, "top": {"eV_against_the_top_on_the_structures_mesh": 0.0, "parting_C1–H2_Å": 1.53, "bonded": "C to 2 Ru (×2); H to 1 Ru (×2)"}, "after": {"eV_against_the_top_on_the_structures_mesh": -0.45, "parting_C1–H2_Å": 3.1, "bonded": "C to 2 Ru (×2); H to 2 Ru; H to 1 Ru"}}, "at_the_top": {"bonds_to_the_slab_Å": {"C1–Ru(s)": [2.11, 2.13], "H2–Ru(s)": [1.73], "C4–Ru(s)": [2.17, 2.34], "H6–Ru(s)": [1.93]}, "own_bonds_Å": {"C1–H3": 1.1, "C1–C4": 1.45, "C4–H5": 1.09, "C4–H6": 1.16}, "bader_charge_e": -0.46, "bader_charges_e": {"C1": -0.29, "H2": -0.06, "H3": 0.07, "C4": -0.24, "H5": 0.06, "H6": 0.01}, "work_function_eV": {"clean": 5.2, "with_it": 4.73}, "d_band_centre_of_the_bonded_atoms_when_clean_eV": -1.38, "largest_move_of_a_slab_atom_Å": 0.12, "wavenumbers_cm-1": "896i 191 245 305 405 514 631 686 803 907 1052 1077 1136 1348 1598 2287 3005 3041", "structure_Å": "C1 0.00 0.00 1.65; H2 0.86 -1.22 1.32; H3 -0.69 -0.12 2.49; C4 1.00 1.05 1.70; H5 0.95 1.79 2.51; H6 2.09 0.70 1.58; Ru(s) -0.42 1.41 0.10; Ru(s) -0.36 -1.38 0.11; Ru(s) 2.29 1.36 -0.23"}}, "notes": ["No barrier was sought between the gas and its adsorbed state."], "run_times": ["a search for a fragment's poses with the learned potential PET-MAD (62 atoms): 122 s on 16 vCPUs (AMD EPYC).", "a search for a step's saddles with the learned potential PET-MAD (62 atoms): 514 s on 16 vCPUs (AMD EPYC).", "rev-vdW-DF2 search for a saddle and its ends in our DFT code, with the learned potential PET-MAD choosing the steps, 2 runs (62 atoms): 253 to 1,962 s each on 16 vCPUs (Intel Xeon).", "rev-vdW-DF2 relaxation of a slab in our DFT code (56 atoms): 27 s on 16 vCPUs (AMD EPYC).", "rev-vdW-DF2 single point on a slab in our DFT code, with a search for lower electronic states, 3 runs (56 to 62 atoms): 19 to 218 s each on 16 vCPUs (AMD EPYC).", "r²SCAN+rVV10 single point on a slab in our DFT code, with a search for lower electronic states, 2 runs (56 to 62 atoms): 134 to 404 s each on 16 vCPUs (AMD EPYC, Intel Xeon).", "optB88-vdW single point on a slab in our DFT code, with a search for lower electronic states, 2 runs (56 to 62 atoms): 45 to 63 s each on 16 vCPUs (AMD EPYC, Intel Xeon).", "RPBE single point on a slab in our DFT code, with a search for lower electronic states, 2 runs (56 to 62 atoms): 29 to 65 s each on 16 vCPUs (AMD EPYC, Intel Xeon).", "searches for saddles and their ends with a learned potential, and not DFT (62 atoms): 12 s on one shared H100.", "rev-vdW-DF2 force constants of an adsorbate by finite differences in our DFT code (62 atoms): 815 s on 16 vCPUs (Intel Xeon)."]}